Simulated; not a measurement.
{"formula": "CaYPt2", "space_group": "Amm2", "property": "relaxed structure and formation energy", "method": {"name": "r²SCAN", "program": "our DFT code", "known_error": "On alloys and other crystals with few anions or none in our tests, it missed measured formation enthalpies by 0.05 eV per atom and volumes by 1.5% on average. Its competing phases and elements may have used any of our builds. Put on one zero, their energies agreed within 0.13 meV per atom in nine of ten, but about one magnetic run in fifty ended in another state."}, "notes": ["A learned potential took the relaxation's first steps, and DFT finished it. No distortion of lower symmetry was looked for, except any that an order of spins or orbitals brings, so the crystal may be unstable against one.", "The values with spin–orbit coupling rest on a further run, with no atom moved. All the others leave it out. In our tests on six compounds, our DFT code and VASP differed by 0.01 eV per atom on average in the coupling's effect on the formation energy.", "The hull is built from a list of measured and predicted phases of these elements, in the same method. Most of those were relaxed by a learned potential and then loosely by DFT, which in a few left the potential's cell as it was.", "In our tests the cohesive energies of 22 transition metals missed by 0.4 eV per atom on average, and a compound carries its elements' errors in proportion.", "The states at the Fermi level are averaged over about 0.1 eV.", "A label such as Pt1 counts that element's sites, in the structure's order.", "The formation energy is relative to fcc Ca, hcp Y (ferromagnetic in r²SCAN, unlike the real metal; the moments lower that metal by about 40 meV per Y atom) and fcc Pt."], "structure": {"cell": {"a": 4.361, "b": 3.857, "c": 10.636}, "sites": [["Ca", "2a", 0, 0, 0], ["Y", "2b", 0.5, 0, 0.2817], ["Pt", "2a", 0, 0, 0.7249], ["Pt", "2b", 0.5, 0, 0.5605]], "relaxed_in": "r²SCAN", "before_relaxation": {"source": "a calculated one from the Alexandria database", "space_group": "Amm2", "cell": {"a": 4.406, "b": 3.862, "c": 10.687}, "sites": [["Ca", "2a", 0, 0, 0], ["Y", "2b", 0.5, 0, 0.2814], ["Pt", "2a", 0, 0, 0.7253], ["Pt", "2b", 0.5, 0, 0.5601]]}}, "values": {"formation_energy_eV_per_atom": -1.151, "energy_above_hull_meV_per_atom": 20, "cohesive_energy_eV_per_atom": 5.54, "band_gap_eV": 0.0, "states_at_fermi_level_per_eV_per_atom": 0.42, "unenhanced_sommerfeld_coefficient_mJ_per_K2_per_mol_of_atoms": 0.99, "density_g_per_cm3": 9.64, "volume_Å3_per_atom": 22.36, "magnetic_order": "none", "formation_energy_with_spin_orbit_eV_per_atom": -1.101, "band_gap_with_spin_orbit_eV": 0.0, "states_at_fermi_level_with_spin_orbit_per_eV_per_atom": 0.45, "dimensions_of_bonding": 3, "is_polar": true, "nearest_neighbours_Å": {"Pt–Pt": 2.8, "Ca–Pt": 2.93, "Y–Pt": 2.97}, "neighbours": {"Ca": "7 Pt (1 at 2.93, 4 at 2.98 and 2 at 3.07 Å)", "Y": "7 Pt (5 at 2.97 and 2 at 3.04 Å)", "Pt1": "2 Pt at 2.80 Å, 3 Ca (1 at 2.93 and 2 at 3.07 Å) and 4 Y at 2.97 Å", "Pt2": "2 Pt at 2.80 Å, 3 Y (1 at 2.97 and 2 at 3.04 Å) and 4 Ca at 2.98 Å"}, "shortest_distances_of_other_pairs_Å": {"Ca–Y": 3.71, "Ca–Ca": 3.86, "Y–Y": 3.86}, "lowest_mixture_of_other_formulas": [{"formula": "CaPt", "space_group": "P6_3/mmc", "share_of_atoms": 0.5, "formation_energy_eV_per_atom": -0.971, "structure_is_by_analogy": true}, {"formula": "YPt", "space_group": "Pnma", "share_of_atoms": 0.5, "formation_energy_eV_per_atom": -1.351, "structure_is_from": "the Materials Project"}], "energy_above_that_mixture_meV_per_atom": 10}, "notes_on_the_results": {"notes": ["The crystal lies 20 meV per atom above another structure of this formula, one built by analogy with a form of LuYPt₂, in space group Pmn2_1. That structure has a formation energy of −1.172 eV per atom and 22.5 Å³ per atom, and is listed with 8 atoms in its primitive cell. On its own mesh of k-points, that structure's gap is zero in r²SCAN.", "No lower state came from starting with parallel or opposed spins."]}, "run_times": {"relaxation_and_ground_state": ["The learned potential PET-MAD, first guess at the structure, which DFT may not use (4 atoms): 11 s on 4 vCPUs (AMD EPYC).", "Our DFT code, r²SCAN single point, 10 runs: from 8 s (4 atoms, 420 k-points, light settings) to 64 s (8 atoms, 192 k-points, spin-polarised, light settings) on 4 vCPUs (Intel Xeon), summing to 4.7 min.", "Our DFT code, r²SCAN relaxation (4 atoms, 420 k-points, 6 steps): 28 s on 4 vCPUs (Intel Xeon).", "Our DFT code, r²SCAN relaxation (4 atoms, 2,352 k-points, 6 steps): 38 s on 16 vCPUs (Intel Xeon).", "Our DFT code, r²SCAN single point with band energies (4 atoms, 480 k-points, bands at 418 k-points): 25 s on 4 vCPUs (Intel Xeon).", "Our DFT code, r²SCAN single point with density of states (4 atoms, 1,944 k-points): 44 s on 4 vCPUs (Intel Xeon).", "Our DFT code, r²SCAN+SOC single point with density of states (4 atoms, 1,944 k-points): 60 s on 16 vCPUs (Intel Xeon).", "Together these used 52 vCPU-minutes."]}}